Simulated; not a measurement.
{"material": "amorphous Ga₅₂Si₂₈W₂₀ oxide", "nominal_atomic_percent": {"Ga": 17.69, "O": 65.99, "Si": 9.52, "W": 6.8}, "how_its_cells_were_made": "The learned potential PET-MAD-S 1.6 cooled 6 melts of about 102 atoms (starting temperature 3600 to 4100 K) at 80 to 91 K/ps, with its pressure corrected to DFT's, to 45% of their starting temperature, and then to 300 K in a few ps. VASP, in r²SCAN+rVV10 without spin, then relaxed each glass's atoms and volume at 0 K. Springs kept the hot anions from pairing. So fast a quench leaves more disorder than a real glass has, and the composition may really crystallise or unmix.", "cell": "Number 5 of 6. One cell's values scatter about the glass's.", "atoms_in_the_cell": {"Ga": 18, "O": 66, "Si": 9, "W": 7}, "structure": {"method": "A learned potential's quench, last relaxed in r²SCAN+rVV10 by our DFT code.", "cubic_cell_side_angstrom": 11.753, "positions_angstrom": {"Ga": [[1.84, 4.45, 0.57], [8.06, 1.19, 8.95], [3.31, 0.88, 10.27], [3.31, 11.22, 6.85], [3.14, 6.28, 8.78], [4.26, 5.85, 0.05], [7.52, 0.8, 4.02], [1.71, 7.82, 11.4], [6.11, 6.93, 10.22], [10.02, 10.36, 8.87], [0.78, 11.32, 5.4], [10.58, 1.85, 4.18], [7.63, 3.26, 11.34], [7.54, 9.75, 3.38], [9.82, 0.94, 11.04], [10.55, 11.01, 3.45], [1.16, 8.79, 8.79], [6.96, 4.68, 5.02]], "O": [[8.59, 4.17, 10.14], [4.14, 1.22, 6.62], [11.08, 9.97, 4.92], [2.16, 11.47, 11.15], [3.68, 4.17, 0.6], [3.92, 8.37, 5.11], [0.17, 7.35, 7.92], [8.37, 9.41, 4.96], [4.81, 11.43, 9.94], [2.04, 4.82, 8.45], [0.13, 0.52, 4.0], [6.75, 4.89, 3.25], [5.83, 8.73, 9.6], [3.48, 6.8, 7.1], [2.81, 11.29, 2.18], [0.64, 0.93, 1.27], [1.78, 9.21, 0.76], [10.11, 8.4, 0.54], [2.51, 7.86, 9.68], [11.52, 10.32, 1.92], [0.34, 0.34, 6.97], [4.0, 1.61, 0.04], [4.91, 10.33, 7.34], [2.21, 9.14, 7.22], [9.16, 10.0, 2.41], [0.62, 1.42, 9.38], [10.43, 2.37, 2.51], [7.42, 2.57, 3.77], [8.02, 3.51, 1.31], [2.51, 10.95, 5.29], [6.31, 8.37, 3.21], [7.53, 6.47, 9.26], [7.36, 11.11, 8.69], [6.08, 6.36, 5.32], [9.86, 6.42, 10.54], [9.47, 8.92, 9.77], [6.86, 0.87, 5.84], [11.38, 5.16, 6.08], [2.91, 2.46, 9.31], [9.32, 0.45, 4.23], [0.24, 10.42, 8.99], [8.04, 1.52, 10.77], [8.56, 4.48, 5.89], [4.27, 6.39, 3.07], [4.51, 5.92, 9.89], [6.32, 1.85, 8.41], [10.72, 2.34, 11.67], [2.36, 6.24, 0.31], [10.19, 7.7, 5.66], [5.52, 2.84, 1.92], [2.52, 11.63, 8.48], [9.64, 5.34, 8.11], [0.96, 3.99, 10.74], [6.64, 11.26, 3.21], [11.49, 3.47, 8.11], [5.73, 6.84, 0.24], [9.9, 11.02, 11.73], [9.76, 0.38, 9.22], [0.78, 3.57, 1.64], [5.83, 3.51, 11.13], [5.81, 3.59, 6.05], [9.75, 9.88, 7.18], [1.46, 7.35, 5.44], [8.84, 2.54, 7.8], [10.6, 2.76, 5.7], [0.14, 8.11, 10.44]], "Si": [[0.89, 0.13, 8.46], [8.86, 5.6, 9.54], [6.94, 3.46, 2.49], [9.76, 9.35, 5.72], [10.29, 7.95, 10.72], [11.52, 2.33, 1.32], [2.82, 7.98, 6.26], [4.81, 2.91, 0.46], [10.13, 9.91, 1.09]], "W": [[5.17, 7.35, 4.15], [5.76, 1.93, 6.72], [1.57, 11.06, 1.06], [11.66, 6.85, 6.26], [1.27, 3.31, 9.14], [5.75, 10.36, 8.92], [9.83, 3.77, 7.01]]}}, "density": {"method": "The volume that VASP's r²SCAN+rVV10 gave after the learned potential's quench.", "known_error": "It was 4% from the measured density (root mean square) in 45 oxide glasses and dense films.", "caution": "Some of these results are doubtful; see the notes after them.", "g_per_cm3": 3.94, "notes_on_the_results": {"caution": ["In this cell, 7.8% of the volume lies over 2.2 Å from any atom, where another cell of this glass has 2%. Such holes can put the density, the conductivity and the dielectric constants far under a dense film's."]}}, "thermal_conductivity": {"method": "Calculated by the harmonic theory of Allen and Feldman, in r²SCAN+rVV10 without spin, by our plane-wave PAW DFT code. That relaxed the cell's atoms again at its volume, to 0.003 eV/Å, and found its force constants by perturbation theory, at 500 eV and Γ. They were interpolated to 4×4×4 wavevectors, with the long-ranged forces of the Born charges. A mode's diffusivity sums its couplings to the others by the heat flux, and we gave that sum's delta function a Gaussian's standard deviation of 1.2 meV, which is four spacings of the lower half of the modes. The modes have Bose–Einstein statistics, and the structure is frozen at every temperature. Anharmonicity, the long free paths of sound waves, any electrons' heat and a film's interfaces are left out.", "known_error": "It usually reads low, and it failed its check on films. For about 55 bulk oxide glasses at room temperature, it gave a median 0.8 of the measured value, and 0.65 to 1.1 for eight in ten. About a quarter of those were measured as diffusivities, which we multiplied by our own heat capacities. For 19 oxide and nitride films the median was 0.8 too, but that range was 0.5 to 1.6, and it predicted the changes between one laboratory's films no better than assuming none. In–Zn and In–Ga–Zn oxides read 0.45 to 0.75, and no oxide of Hf or Zr could be checked. Other temperatures are nearly unchecked, and the cold values can be much lower still, as Si₃N₄'s was at 100 K.", "at_300_k_w_per_m_k": 0.489, "along_x_y_and_z_at_300_k_w_per_m_k": [0.471, 0.549, 0.447], "by_temperature_w_per_m_k": {"100 K": 0.309, "150 K": 0.385, "200 K": 0.432, "250 K": 0.464, "300 K": 0.489, "400 K": 0.523, "500 K": 0.544, "600 K": 0.558}}, "dielectric_response": {"method": "Perturbation theory in r²SCAN+rVV10 by our DFT code, on a shifted 2×2×2 mesh, with the ions' part from the harmonic modes at Γ. One soft mode can dominate that part in a cell.", "known_error": "These weren't themselves checked against measurements. In 356 oxide cells both constants were a median 2% above those of a method in VASP, whose static constant erred by about 25% against measured oxides. That one was 1.6 to 1.8 times too high for five of nine films with much La or Zr, and only 0.4 to 0.6 of the four highest measured constants, those of Nb₂O₅, SrTa₂O₆, LaLuO₃ and a bismuth borate.", "electronic_dielectric_constant": 2.7, "static_dielectric_constant": 6.3, "mean_born_charges_e": {"Ga": 2.9, "O": -1.72, "Si": 3.28, "W": 4.55}}, "run_times": ["r²SCAN+rVV10 relaxation, perturbation theory with a field and Allen–Feldman sums in our DFT code (100 atoms): 749 s on 16 vCPUs (AMD EPYC)."]}